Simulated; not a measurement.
{"formula": "TlBeSbCl6", "space_group": "P3", "property": "band gap", "method": {"name": "HSE06, without phonons or spin–orbit coupling, but for the values that name the coupling", "program": "dft", "known_error": "In our tests on ten halides of Tl or Pb, HSE06 without spin–orbit coupling missed the measured gap by 0.3 eV on average, either way."}, "notes": ["HSE06's band edges were sought on its k-mesh, at points where the ground state's bands lie at or near their edges, and where its own levels pointed to a narrower gap. So a place that symmetry doesn't fix is usually taken from those bands, and is only rough.", "The change that spin–orbit coupling makes to the gap is from HSE06 made self-consistent with it.", "In our tests on five halides of Tl or Pb, HSE06's gap with the coupling was 0.4 to 1.0 eV narrower than the measured one.", "Coordinates of k are in the reciprocal axes of the conventional cell."], "caution": "The crystal's structure or ground state is in some doubt; see the notes after the results.", "structure": {"cell": {"a": 6.83, "c": 6.111}, "sites": [["Tl", "1a", 0, 0, 0], ["Be", "1b", "1/3", "2/3", 0.4014], ["Sb", "1c", "2/3", "1/3", 0.6593], ["Cl", "3d", 0.111, 0.7634, 0.3984], ["Cl", "3d", 0.4632, 0.0063, 0.8853]], "relaxed_in": "r²SCAN+rVV10", "starting_structure": "a calculated one from the Alexandria database"}, "values": {"band_gap_eV": 4.75, "gap_type": "indirect", "valence_top_at": "near k = (0.67, −0.33, 0.07)", "conduction_bottom_at": "near k = (0.33, 0.33, 0.11)", "least_direct_gap_eV": 4.78, "least_direct_gap_at": "M", "band_gap_with_spin_orbit_eV": 4.55, "least_direct_gap_with_spin_orbit_eV": 4.61}, "ground_state": {"method": "r²SCAN+rVV10", "program": "dft", "energy_above_hull_meV_per_atom": 56, "band_gap_eV": 4.05, "band_gap_with_spin_orbit_eV": 3.86, "magnetic_order": "none"}, "notes_on_the_results": {"notes": ["At their nearest, the two edges' k-points lie 0.18 Å⁻¹ apart.", "The remaining notes are on the crystal's structure and ground state.", "The crystal's relaxation moved far from the starting structure."]}, "run_times": {"this_property": ["HSE06 single point with band energies, 2 runs (9 atoms): 15 s (18 k-points, bands at 5 k-points) and 22 s (3×3×3 k-mesh, bands at 7 k-points) on 16 vCPUs (Intel Xeon).", "HSE06+SOC single point with band energies (9 atoms, 18 k-points, bands at 5 k-points): 2.9 min on 16 vCPUs (Intel Xeon).", "Together these used 56 vCPU-minutes."]}}